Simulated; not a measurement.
{"material": "amorphous SiO₂/largely crystalline HfO₂ with an oxide layer of 75% Sr and 25% Eu", "family": "dipole layers between amorphous silica and largely crystalline hafnia", "design": {"dopant": "Eu", "codopant": "Sr", "share": 75}, "added_cations_1e14_per_cm2": {"Eu": 1.81, "Sr": 5.44}, "method": "Learned potentials made this structure. NEP89 quenched the two films, and PET-MAD relaxed them, and then, with every mass set to 25 u, melted the middle of the stack at 5000 K, held it at 3200 K for 4.5 ps, cooled it to 1400 K in 9 ps and then to 100 K, and relaxed it. r²SCAN in VASP at 420 eV (PAW, Γ point, dipole correction) then relaxed it for up to 12 steps, towards 0.12 eV/Å. Atoms tagged 0 stayed where the potentials put them, and those tagged 2 moved as one body. A threshold shift is the vacuum step of a blank, which is the same stack with a layer of HfO₂, less this stack's. The learned potential is poor for open 4f shells, so it melted Y in place of Eu, and only the DFT relaxation tells the two apart. There Eu is trivalent, with its 4f electrons held in the core, so their levels are left out of the gap. Our DFT code has no PAW file of Eu, Gd or Yb with 4f in the core, so VASP calculated these cells. The undoped ones are our DFT code's.", "check_against_measurements": "This method missed its check: for six elements, differences between mean shifts were 0.32 V off, where 0.25 was allowed and predicting no change gives 0.44. That supports a large change's direction, and not its size. The other quantities are unchecked. No measured shift was compared for Eu. Measured with Sr alone, in other stacks: the most negative of five caps of unknown dose (Kirsch et al., Applied Physics Letters, 2008), whose shifts were 0.25 to 0.6 V in size (Sivasubramani et al., VLSI Symposium 2007).", "limits": "There is no silicon channel, gate metal or fixed charge, and the layer was put at the interface by hand. The potentials have no explicit long-range electrostatics. PET-MAD's energies favour large dipoles more than r²SCAN's do, so it probably exaggerates differences between layers. The slab's free faces can set its gap. The melt's height is fixed by an assumed volume for each oxide, which the added thickness mostly repeats.", "note": "This is one small glass. Its step scatters from glass to glass by 0.6 to 1.2 V, depending on the layer, so only the mean of many is a prediction. A state's shares are of its weight inside VASP's PAW spheres, and another division would give other shares.", "zero_of_the_shifts": "The blank only adds HfO₂ to HfO₂, which should shift nothing, yet its vacuum step lies 0.26 ± 0.05 V from that of the stack with no layer, for an unknown cause. So the zero of these shifts is unsure by about that much, and those from the blank were mostly more negative than the measured ones.", "threshold_shift_of_all_cells_V": {"mean": -1.008, "standard_error": 0.083, "cells": 128, "mean_from_the_stack_with_no_layer": -0.743}, "r2SCAN": {"vacuum_step_hafnia_less_silica_eV": 1.095, "slab_gap_eV": 2.943, "highest_filled_state_shares": {"O": 0.93, "Si": 0.0, "Hf": 0.06, "Sr": 0.0, "Eu": 0.0}, "lowest_empty_state_shares": {"O": 0.59, "Si": 0.38, "Hf": 0.0, "Sr": 0.02, "Eu": 0.01}, "threshold_shift_V": -2.518, "largest_force_left_eV_per_angstrom": 0.078, "dopants": {"Eu": {"effective_coordination_number": 5.05, "oxygen_bond_angstrom": 2.261, "share_of_its_oxygens_on_Si": 0.55, "share_of_its_oxygens_on_Hf": 0.64}, "Sr": {"effective_coordination_number": 4.71, "oxygen_bond_angstrom": 2.512, "share_of_its_oxygens_on_Si": 0.46, "share_of_its_oxygens_on_Hf": 0.75}}, "Si_O_Si_bridges": 40, "oxygens_on_one_Si": 16, "O_O_bonds": 0}, "structure_from_the_learned_potentials": {"cell_angstrom": [10.5, 10.5, 29.0], "elements": "O O Si O O O O O O Si Si O Si Si Si O O O Si O O O Si O O O Si Si O O Si O O O Si O Si O O Si O O O O O Si O Si O Si Si O O Si Si Si O O O O O Si O O O O Si Si O O O O Hf Hf O Hf O O Hf O Hf O O Hf Hf O Hf O Hf O O O O O O Hf O O O O O Hf O Hf O O Hf Hf O O Hf O O O O O O O O O Hf O O O O Hf O O Hf Hf Hf O O Hf O Hf Hf O O O O O Hf O O O Sr Sr O O Sr Sr Eu Eu O Sr Sr O O O O", "tags": "10000100011111010100010000011110100100011101110110011100100100010010101011121212111122212122221111112211112121212221212212112212111122222222112211111111111111111", "positions_angstrom": [[5.223, 4.238, 10.08], [2.27, 1.735, 8.309], [4.449, 5.534, 6.111], [8.019, 7.15, 5.118], [8.524, 3.012, 6.343], [1.774, 7.746, 10.184], [5.318, 6.712, 5.37], [0.569, 9.319, 8.559], [6.514, 10.289, 7.609], [1.947, 1.557, 9.971], [2.534, 9.237, 10.23], [5.831, 8.993, 9.664], [10.396, 6.619, 14.58], [2.224, 2.532, 15.137], [6.81, 8.898, 8.426], [9.855, 1.07, 12.685], [5.598, 1.404, 5.746], [8.347, 9.004, 9.067], [6.651, 0.181, 6.011], [6.735, 7.722, 7.316], [9.37, 0.597, 7.762], [4.728, 0.481, 17.849], [8.494, 4.187, 7.456], [1.124, 5.967, 8.234], [9.398, 8.479, 6.809], [2.342, 7.92, 7.087], [1.857, 1.486, 6.721], [10.16, 3.76, 10.035], [3.174, 1.896, 11.0], [5.09, 6.769, 10.638], [8.679, 1.991, 12.002], [7.057, 4.287, 8.156], [3.223, 1.784, 16.18], [2.818, 5.676, 6.017], [5.484, 4.293, 8.501], [9.103, 7.41, 13.943], [4.62, 2.615, 6.244], [8.17, 0.663, 5.574], [8.886, 5.684, 7.039], [5.265, 8.318, 11.064], [2.867, 2.815, 13.621], [4.31, 5.063, 12.478], [1.88, 10.378, 6.489], [3.804, 9.054, 11.189], [0.261, 5.262, 10.417], [1.517, 6.146, 9.806], [4.791, 5.529, 7.706], [4.338, 5.362, 10.949], [6.22, 8.684, 12.253], [1.972, 9.331, 7.722], [1.638, 6.504, 6.768], [9.048, 3.428, 11.171], [10.059, 5.023, 14.688], [4.428, 1.986, 17.318], [9.27, 1.555, 6.439], [6.573, 7.714, 5.696], [1.58, 0.029, 10.535], [0.367, 1.914, 6.162], [4.869, 4.063, 5.511], [3.105, 0.256, 13.477], [4.868, 2.918, 7.845], [9.285, 6.987, 6.157], [3.149, 9.836, 8.714], [7.824, 1.044, 11.035], [9.59, 3.572, 8.484], [6.321, 9.27, 5.224], [3.552, 1.561, 12.706], [9.541, 9.507, 8.065], [0.774, 2.615, 10.222], [3.066, 2.214, 5.924], [2.866, 5.374, 10.227], [0.346, 6.641, 5.766], [5.21, 4.331, 19.65], [10.197, 0.466, 18.088], [10.023, 9.401, 19.69], [3.074, 0.753, 22.344], [6.443, 0.924, 20.317], [8.323, 9.844, 21.866], [5.398, 6.711, 16.205], [6.572, 7.439, 23.879], [1.642, 9.199, 19.775], [7.992, 10.281, 14.363], [4.461, 7.823, 17.6], [9.239, 1.312, 14.703], [10.073, 6.0, 22.356], [3.069, 4.626, 23.829], [8.327, 3.336, 23.452], [6.644, 5.216, 15.494], [4.825, 8.587, 23.45], [8.564, 7.821, 18.03], [1.325, 7.116, 22.063], [4.822, 1.871, 22.059], [4.824, 7.118, 22.061], [3.071, 9.877, 23.812], [6.401, 5.977, 20.292], [8.418, 8.224, 19.953], [8.625, 2.822, 15.978], [0.222, 2.332, 17.799], [10.014, 1.471, 20.212], [3.589, 8.595, 19.968], [10.072, 7.438, 23.878], [3.074, 6.0, 22.356], [7.062, 3.477, 19.037], [10.282, 6.47, 18.2], [6.408, 8.234, 15.562], [1.601, 10.243, 18.141], [6.573, 6.003, 22.353], [4.839, 10.258, 19.69], [10.077, 2.186, 23.872], [9.854, 10.394, 16.191], [8.324, 8.59, 23.45], [5.716, 2.618, 16.595], [8.328, 4.595, 21.873], [1.328, 1.87, 22.054], [1.319, 9.842, 21.865], [3.647, 5.66, 20.015], [6.576, 9.882, 23.822], [3.068, 0.594, 20.283], [4.829, 9.843, 21.866], [10.078, 4.628, 23.83], [4.902, 7.185, 19.409], [3.074, 2.183, 23.879], [5.554, 5.415, 17.944], [6.342, 8.68, 19.744], [4.819, 4.592, 21.873], [4.823, 3.336, 23.454], [9.704, 6.586, 20.144], [6.574, 4.629, 23.824], [10.486, 3.853, 16.501], [7.197, 3.966, 16.944], [8.085, 1.92, 19.771], [0.909, 4.864, 18.007], [8.322, 7.119, 22.061], [10.075, 0.751, 22.346], [6.573, 2.189, 23.875], [1.324, 8.586, 23.45], [6.573, 0.753, 22.347], [3.076, 7.436, 23.882], [10.073, 9.88, 23.821], [8.325, 1.87, 22.059], [0.666, 2.081, 15.093], [1.391, 7.614, 18.598], [1.326, 3.335, 23.452], [1.324, 4.591, 21.87], [8.951, 5.01, 17.337], [4.048, 2.937, 18.636], [8.604, 9.358, 12.212], [7.901, 4.948, 13.519], [1.259, 6.825, 13.76], [3.781, 6.712, 15.157], [1.627, 3.11, 19.628], [5.51, 10.19, 14.201], [8.502, 8.622, 15.856], [2.758, 5.305, 13.986], [8.034, 2.58, 13.372], [2.291, 8.427, 16.458], [5.631, 1.368, 10.295], [5.148, 1.608, 12.563], [0.024, 7.253, 16.116], [2.026, 4.068, 15.666], [8.201, 0.743, 18.286]]}, "structure_after_r2SCAN": {"cell_angstrom": [10.5, 10.5, 29.0], "elements": "O O Si O O O O O O Si Si O Si Si Si O O O Si O O O Si O O O Si Si O O Si O O O Si O Si O O Si O O O O O Si O Si O Si Si O O Si Si Si O O O O O Si O O O O Si Si O O O O Hf Hf O Hf O O Hf O Hf O O Hf Hf O Hf O Hf O O O O O O Hf O O O O O Hf O Hf O O Hf Hf O O Hf O O O O O O O O O Hf O O O O Hf O O Hf Hf Hf O O Hf O Hf Hf O O O O O Hf O O O Sr Sr O O Sr Sr Eu Eu O Sr Sr O O O O", "tags": "10000100011111010100010000011110100100011101110110011100100100010010101011121212111122212122221111112211112121212221212212112212111122222222112211111111111111111", "positions_angstrom": [[5.225, 4.265, 10.076], [2.27, 1.735, 8.309], [4.449, 5.534, 6.111], [8.019, 7.15, 5.118], [8.524, 3.012, 6.343], [1.75, 7.767, 10.17], [5.318, 6.712, 5.37], [0.569, 9.319, 8.559], [6.514, 10.289, 7.609], [1.913, 1.577, 9.963], [2.521, 9.251, 10.241], [5.796, 8.976, 9.626], [10.221, 6.771, 14.419], [2.051, 2.672, 15.035], [6.81, 8.898, 8.426], [9.747, 1.186, 12.63], [5.598, 1.404, 5.746], [8.345, 9.001, 9.06], [6.651, 0.181, 6.011], [6.735, 7.722, 7.316], [9.37, 0.597, 7.762], [4.578, 0.642, 17.703], [8.494, 4.187, 7.456], [1.124, 5.967, 8.234], [9.398, 8.479, 6.809], [2.342, 7.92, 7.087], [1.857, 1.486, 6.721], [10.146, 3.786, 10.034], [3.135, 1.962, 10.953], [5.16, 6.779, 10.672], [8.578, 2.089, 11.93], [7.057, 4.287, 8.156], [3.054, 1.913, 16.058], [2.818, 5.676, 6.017], [5.484, 4.293, 8.501], [8.886, 7.5, 13.801], [4.62, 2.615, 6.244], [8.17, 0.663, 5.574], [8.886, 5.684, 7.039], [5.27, 8.346, 11.063], [2.713, 2.903, 13.518], [4.288, 5.094, 12.483], [1.88, 10.378, 6.489], [3.794, 9.045, 11.18], [0.284, 5.273, 10.412], [1.526, 6.166, 9.808], [4.791, 5.529, 7.706], [4.36, 5.39, 10.959], [6.219, 8.813, 12.213], [1.972, 9.331, 7.722], [1.638, 6.504, 6.768], [8.989, 3.52, 11.116], [9.956, 5.16, 14.531], [4.269, 2.146, 17.178], [9.27, 1.555, 6.439], [6.573, 7.714, 5.696], [1.567, 0.045, 10.514], [0.367, 1.914, 6.162], [4.869, 4.063, 5.511], [3.009, 0.318, 13.368], [4.868, 2.918, 7.845], [9.285, 6.987, 6.157], [3.149, 9.836, 8.714], [7.781, 1.14, 10.907], [9.59, 3.572, 8.484], [6.321, 9.27, 5.224], [3.461, 1.662, 12.67], [9.541, 9.507, 8.065], [0.726, 2.613, 10.198], [3.066, 2.214, 5.924], [2.904, 5.436, 10.201], [0.346, 6.641, 5.766], [4.996, 4.508, 19.508], [10.016, 0.66, 18.002], [9.81, 9.572, 19.558], [2.858, 0.928, 22.17], [6.227, 1.092, 20.15], [8.108, 10.02, 21.692], [5.182, 6.869, 16.093], [6.357, 7.615, 23.705], [1.433, 9.35, 19.65], [7.858, 10.443, 14.261], [4.27, 8.005, 17.469], [9.086, 1.476, 14.645], [9.858, 6.176, 22.182], [2.854, 4.802, 23.655], [8.111, 3.511, 23.278], [6.457, 5.405, 15.393], [4.61, 8.763, 23.276], [8.38, 7.962, 17.934], [1.11, 7.292, 21.889], [4.607, 2.046, 21.885], [4.609, 7.294, 21.887], [2.856, 10.052, 23.638], [6.186, 6.137, 20.13], [8.207, 8.397, 19.847], [8.433, 3.016, 15.842], [0.069, 2.501, 17.624], [9.8, 1.658, 20.027], [3.374, 8.764, 19.811], [9.857, 7.614, 23.704], [2.858, 6.175, 22.182], [6.834, 3.633, 18.888], [10.085, 6.642, 18.09], [6.201, 8.387, 15.468], [1.397, 10.424, 18.041], [6.357, 6.178, 22.179], [4.633, 10.419, 19.549], [9.862, 2.361, 23.698], [9.702, 10.583, 16.094], [8.108, 8.766, 23.276], [5.54, 2.788, 16.424], [8.113, 4.77, 21.699], [1.112, 2.046, 21.88], [1.104, 10.017, 21.691], [3.437, 5.829, 19.846], [6.36, 10.058, 23.648], [2.878, 0.772, 20.122], [4.614, 10.018, 21.692], [9.863, 4.804, 23.656], [4.691, 7.357, 19.28], [2.858, 2.358, 23.705], [5.344, 5.577, 17.8], [6.139, 8.845, 19.616], [4.604, 4.768, 21.699], [4.608, 3.511, 23.28], [9.527, 6.763, 20.017], [6.359, 4.804, 23.65], [10.306, 4.033, 16.383], [7.003, 4.152, 16.835], [7.858, 2.089, 19.622], [0.708, 5.042, 17.874], [8.107, 7.294, 21.887], [9.86, 0.926, 22.172], [6.358, 2.364, 23.701], [1.108, 8.761, 23.276], [6.358, 0.929, 22.173], [2.861, 7.612, 23.708], [9.858, 10.056, 23.647], [8.11, 2.045, 21.885], [0.494, 2.244, 14.948], [1.17, 7.804, 18.437], [1.111, 3.51, 23.278], [1.108, 4.766, 21.696], [8.759, 5.179, 17.198], [3.873, 3.11, 18.471], [8.594, 9.466, 12.188], [7.699, 5.061, 13.452], [1.04, 7.038, 13.535], [3.571, 6.899, 15.028], [1.457, 3.289, 19.489], [5.406, 10.356, 14.223], [8.334, 8.757, 15.782], [2.542, 5.463, 13.852], [7.876, 2.684, 13.257], [2.102, 8.669, 16.329], [5.555, 1.336, 10.319], [5.06, 1.729, 12.551], [-0.139, 7.394, 15.954], [1.872, 4.204, 15.57], [8.011, 0.934, 18.128]]}, "run_times": ["melt and quench of 2 cells with the learned potential PET-MAD, 64 runs (161 atoms): 1,931 to 5,747 s each on 4 vCPUs (AMD EPYC, Intel Xeon).", "r²SCAN relaxation in VASP, 128 runs (161 atoms): 1,063 to 5,224 s each on 16 vCPUs (AMD EPYC, Intel Xeon).", "HSE06 single point in VASP, 4 runs (161 atoms): 1,303 to 2,457 s each on 16 vCPUs (AMD EPYC, Intel Xeon)."]}